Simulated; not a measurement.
{"formula": "Ag2TcF6", "space_group": "P4_2/mnm", "property": "relaxed structure and formation energy", "method": {"name": "r²SCAN", "program": "dft", "known_error": "On oxides and halides in our tests, it missed measured formation enthalpies by 0.07 eV per atom and volumes by 1% on average. Its competing phases and elements may have used any of our builds. Put on one zero, their energies agreed within 0.13 meV per atom in nine of ten, but about one magnetic run in fifty ended in another state."}, "notes": ["A learned potential took the relaxation's first steps, and DFT finished it. No distortion of lower symmetry was looked for, except any that an order of spins or orbitals brings, so the crystal may be unstable against one.", "The hull is built from a list of measured and predicted phases of these elements, in the same method. Most of those were relaxed by a learned potential and then loosely by DFT, which in a few left the potential's cell as it was.", "In our tests the cohesive energies of 22 transition metals missed by 0.4 eV per atom on average, and a compound carries its elements' errors in proportion.", "The density takes Tc's mass number as 98.", "A label such as F1 counts that element's sites, in the structure's order.", "The formation energy is relative to fcc Ag, hcp Tc and F₂ molecules.", "Our list of phases has no other structure of this formula, so none was compared.", "Technetium has no stable isotope, so this crystal is radioactive.", "r²SCAN can choose the wrong magnetic order, or give one to a crystal that really has none."], "caution": "Some of these results are doubtful; see the notes after them.", "values": {"formation_energy_eV_per_atom": -1.924, "energy_above_hull_meV_per_atom": 0, "cohesive_energy_eV_per_atom": 3.84, "band_gap_eV": 2.25, "gap_is_direct": false, "least_direct_gap_eV": 2.55, "density_g_per_cm3": 4.95, "volume_Å3_per_atom": 15.95, "magnetic_order": "ferromagnetic", "kind_of_order_is_decided_in_this_method": false, "net_moment_μB_per_formula_unit": 3.0, "dimensions_of_bonding": 3, "is_polar": false, "nearest_neighbours_Å": {"Tc–F": 1.94, "Ag–F": 2.39}, "neighbours": {"Ag": "6 F (2 at 2.39, 2 at 2.44 and 2 at 2.51 Å) [AgF₆ octahedron, angles 64 to 102°]", "Tc": "6 F (2 at 1.94 and 4 at 1.95 Å) [TcF₆ octahedron, angles 85 to 95°]", "F1": "1 Tc at 1.94 Å and 2 Ag at 2.44 Å", "F2": "1 Tc at 1.95 Å and 2 Ag at 2.39 and 2.51 Å"}, "shortest_distances_of_other_pairs_Å": {"Ag–Ag": 3.4, "Ag–Tc": 3.56}, "lowest_mixture_of_other_formulas": [{"formula": "AgTcF5", "space_group": "C2/c", "share_of_atoms": 0.622, "formation_energy_eV_per_atom": -2.081, "structure_is_by_analogy": true}, {"formula": "Ag5F4", "space_group": "C2/m", "share_of_atoms": 0.2, "formation_energy_eV_per_atom": -1.064, "structure_is_from": "our own calculations"}, {"formula": "AgTcF6", "space_group": "R-3", "share_of_atoms": 0.178, "formation_energy_eV_per_atom": -2.075, "structure_is_by_analogy": true}], "energy_above_that_mixture_meV_per_atom": -48}, "structure": {"cell": {"a": 5.224, "c": 10.52}, "sites": [["Ag", "4e", 0, 0, 0.3385], ["Tc", "2a", 0, 0, 0], ["F", "4f", 0.263, 0.263, 0], ["F", "8j", 0.3209, 0.3209, 0.3639]], "relaxed_in": "r²SCAN", "before_relaxation": {"source": "a calculated one from the Open Quantum Materials Database", "space_group": "P4_2/mnm", "cell": {"a": 5.085, "c": 10.505}, "sites": [["Ag", "4e", 0, 0, 0.3345], ["Tc", "2a", 0, 0, 0], ["F", "4f", 0.2715, 0.2715, 0], ["F", "8j", 0.3178, 0.3178, 0.3608]]}}, "notes_on_the_results": {"notes": ["Through its 6 F, Ag shares edges with 1 Ag and 1 Tc, and corners with 4 Ag (Ag–F–Ag 115°) and 4 Tc. Through its 6 F, Tc shares edges with 2 Ag, and corners with 8 Ag.", "The relaxed crystal is itself among the listed phases, one from OQMD.", "The magnetic order is undecided, since the lowest states are too close to rank with confidence.", "The gap depends on the order: in r²SCAN and on the same k-points, another state, with opposed spins and no net moment, has a gap that is 0.14 eV wider.", "The band gap runs from the top of the valence bands at a point near k = (0.17, 0.08, 0) in the majority spin to the bottom of the conduction bands at Γ in the other. At their nearest, the two edges' k-points lie 0.22 Å⁻¹ apart. The least direct gap within one spin lies at Γ. Here k is in the reciprocal axes of the conventional cell.", "Without a U, the gap in r²SCAN of a compound with moments on an open d shell can be several times too narrow."]}, "run_times": {"relaxation_and_ground_state": ["The learned potential PET-MAD, first guess at the structure, which DFT may not use (18 atoms): 20 s on 4 vCPUs (AMD EPYC).", "r²SCAN single point, 7 runs: from 8 s (18 atoms, 36 k-points, light settings) to 36 s (36 atoms, 18 k-points, spin-polarised, light settings) on 4 vCPUs, summing to 2.1 min.", "r²SCAN single point, 2 runs (36 atoms, spin-polarised, light settings): 11 s (3×3×3 k-mesh) and 17 s (32 k-points) on 16 vCPUs (AMD EPYC).", "r²SCAN relaxation, 5 runs (spin-polarised): from 9 s (18 atoms, 36 k-points, 5 steps) to 24 s (36 atoms, 64 k-points, 2 steps) on 16 vCPUs (AMD EPYC), summing to 65 s.", "r²SCAN single point with band energies, 2 runs (18 atoms, 128 k-points, spin-polarised): 11 s (bands at 10 k-points) and 14 s (bands at 43 k-points) on 16 vCPUs (AMD EPYC).", "Together these used 41 vCPU-minutes."]}}